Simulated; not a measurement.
{"what": "The least recoil energy that knocks AlF off a surface, as in sputtering and in the ion step of plasma atomic layer etching", "surface": "a rearranged form of amorphous Al₂O₃ with F", "kick": "It's given to the group AlF, led by its Al, with ligands that it shared with its neighbours, along the outward normal. All its atoms get the same velocity, whereas a real collision usually hits one. Of a recoil of the Al alone, only 59% would be the motion of the group as a whole, so its threshold could be quite different.", "series": "Other records change the material, its ending, the modifier, its coverage, the kicked atoms or the angle.", "method": "Born–Oppenheimer molecular dynamics in plane-wave PAW DFT, with r²SCAN in VASP, a cutoff of 400 eV and no dipole correction. It has Γ alone, Gaussian smearing of 0.08 eV, whose free energy it follows, and the PAW files Al, F, H and O.", "search": "The kicked atoms are given one common velocity, and the rest start still, at 0 K. Velocity Verlet moves them on VASP's forces, with no thermostat and a time step that keeps each move under about 0.1 Å. As bonds stretch, the electrons are solved again from spin-polarised starts, and a lower state is taken. A trial near the threshold then goes back to about where that state became the lower. The energy that it still gains is added to the outward motion of the kicked atoms and their ligands. A trial ends once the leading atom has turned back, or has come clear, with whatever it carries, by 2.5 Å more than the covalent radii's sum and at least 4 Å, or by 0.8 Å less once it's over the whole slab and pulled by under 0.2 eV/Å. One that does neither in 1.6 ps or 700 steps, or that nears the slab's next image, counts as not leaving. One that is clear counts as leaving if it has energy to spare. That is its kinetic energy along the normal, less the binding that remains and the numerical drift of the total energy, of which a hot molecule, or one with atoms that weren't kicked, is charged only its rise's share. The binding comes from the slab and the fragment calculated apart, each neutral and as it stands. Kicks are tried until one that takes it off and one that doesn't lie within 6%. That assumes that a stronger kick never does less, which can fail where the atom runs into others or can take them with it. Where that seemed likely, a weaker kick was tried too.", "limits": "This is one site and one direction, and counts only the first flight. What leaves is taken to be neutral, and the electrons stay in their lowest state that was found. Their total spin is free to change, which a real flight may be too quick for, and would then cost more. There are no vibrations, which would spread the threshold, and no spin–orbit coupling, which would lower it for a heavy open-shell atom. It isn't the ion energy at which sputtering begins, since an ion passes on only part of its energy, and that has to be turned outwards.", "check_against_measurements": "Three thresholds in r²SCAN were checked against electron-beam damage. A threshold's largest part is the energy to free an atom, which was checked by 24 elements' cohesive energies, without zero-point or spin–orbit terms. In r²SCAN those are a mean of 0.36 eV (6%) off, and the differences between elements 0.51 eV (25%), of which 94% have the right sign. The three thresholds meet the marks that were set beforehand, and those differences miss theirs, of 20%. Neither check has a surface of this sort, so it's unchecked.", "slab": "Al₃₆F₈H₆O₅₃, over 111 Å². The slab was cut from a glass that the learned potential PET-MAD-S 1.6 quenched from the melt, and that r²SCAN+rVV10 relaxed to zero stress. Its lower part is held, and carries three split water molecules. That potential placed the water, and annealed the slab, and r²SCAN+rVV10 then chose among several forms. The top's F atoms took the places of the hydroxyls from four split water molecules. This is one patch of 1.1 nm² of one glass, whose sites differ from each other and from other patches'. All that, and any count in its name, describes the surface as it was first made. A further search with nothing added, on learned potentials and then in DFT, found a rearranged form, which is the start here. Its energy against the first, in eV a cell, is -1.16 in r²SCAN+rVV10, -1.45 in RPBE and -1.20 in rev-vdW-DF2. Back bonds broken: 5 Al–O and 3 Al–F. New ones: 3 Al–F and 3 Al–O. Some F has gone into the slab, down to 3.6 Å under its top cation. A real surface needn't have this form. Its lattice is r²SCAN+rVV10's, from our DFT code. Its free atoms were relaxed in r²SCAN in VASP, to a largest force of 0.04 eV/Å.", "threshold_in_r²SCAN": {"eV": 20.5, "between_eV": [19.95, 21.05], "found": "as the middle of those two kicks, to within 2.7%", "the_Al_leaves_just_above_it_as": "AlF₂"}, "the_kicked_atoms": {"about": "In r²SCAN, before the kick. Bonds are judged by distance, up to 1.25 times the covalent radii's sum, but none is counted between a compound's cations, and only one for an H on a non-metal. Bader's charges scatter by about 0.1 e between like atoms.", "kicked_mass_Da": 46.0, "depth_of_the_Al_under_the_highest_atom_Å": 2.99, "bonds_to_the_rest_Å": {"Al–O": [1.81, 1.91, 1.97, 1.98], "Al–F": [1.93], "F–Al": [1.85]}, "bonds_within_the_group_Å": {"Al–F": [1.82]}, "Bader_charges_e": {"the_kicked_Al": 2.53, "the_whole_group": 1.66, "mean_of_the_atoms_that_hold_it": {"Al": 2.51, "F": -0.89, "O": -1.65}}, "the_slab's_gap_on_these_k_points_eV": 4.74}, "frozen_removal_energy": {"about": "The energy to take the kicked atoms far away with every atom frozen, theirs and the slab's, as single points on the r²SCAN structure. The slab and the free atoms are each neutral, and each the lowest that a few starting spins led to. The other methods start from r²SCAN's electronic states, and only rVV10 has long-range dispersion. Nothing relaxes, so it's more than a desorption energy.", "eV": {"r²SCAN": 13.43, "r²SCAN+rVV10": 13.66, "PBEsol": 12.74, "RPBE": 11.12, "HSE06": 13.35}, "the_methods": "agree that it costs energy", "spread_eV": 2.54, "spread_%_of_r²SCAN's": 18.9, "moments_in_r²SCAN_μB": {"free AlF": 0, "the slab that is left": 2.0}}, "trials_in_r²SCAN": [{"kick_eV": 16.96, "outcome": "the Al turned back", "after_fs": 233, "steps_calculated": 123, "highest_rise_of_the_group's_centre_Å": 3.77, "drift_of_the_total_energy_%_of_the_kick": 2.6}, {"kick_eV": 19.1, "outcome": "the Al turned back", "after_fs": 218, "steps_calculated": 128, "highest_rise_of_the_group's_centre_Å": 3.82, "drift_of_the_total_energy_%_of_the_kick": 1.9}, {"kick_eV": 19.95, "outcome": "the Al turned back", "after_fs": 161, "steps_calculated": 103, "highest_rise_of_the_group's_centre_Å": 3.81, "drift_of_the_total_energy_%_of_the_kick": 1.6}, {"kick_eV": 21.05, "outcome": "AlF₂ leaves", "after_fs": 114, "steps_calculated": 78, "highest_rise_of_the_group's_centre_Å": 5.0, "kinetic_energy_along_the_normal_eV": 2.54, "binding_that_remains_eV": 0.26, "spare_eV": 2.32, "gained_by_changes_of_spin_state_eV": 0.03, "drift_of_the_total_energy_%_of_the_kick": -0.3}, {"kick_eV": 23.88, "outcome": "AlF leaves", "after_fs": 102, "steps_calculated": 83, "highest_rise_of_the_group's_centre_Å": 6.31, "kinetic_energy_along_the_normal_eV": 5.47, "binding_that_remains_eV": 0.65, "spare_eV": 4.85, "gained_by_changes_of_spin_state_eV": 0.04, "drift_of_the_total_energy_%_of_the_kick": -0.2}], "the_slowest_flight_that_left": {"about": "In r²SCAN, after the kick of 21.05 eV. The rise, the kinetic energy and the pull are along the normal, for the centre of mass of the kicked atoms with any ligands that hung on them, less any that have broken away. Their moment is that within the PAW spheres, which hold only part of it.", "columns": ["fs", "rise_Å", "kinetic_energy_eV", "the_cell's_potential_energy_eV", "pull_back_eV_per_Å", "moment_μB"], "rows": [[5.82, 0.54, 19.22, 1.81, 5.45, 0.0], [12.01, 1.07, 16.03, 4.57, 6.22, 0.0], [17.57, 1.51, 13.31, 6.5, 6.23, 0.0], [24.92, 2.02, 10.16, 8.61, 6.01, 0.0], [33.44, 2.53, 7.18, 10.26, 5.59, 0.0], [44.22, 3.06, 4.49, 11.99, 4.57, 0.14], [55.93, 3.5, 2.52, 13.12, 4.29, 0.19], [77.75, 4.02, 0.94, 11.96, -3.93, 0.11], [95.45, 4.51, 2.0, 13.09, 1.14, 0.21], [113.92, 5.0, 1.52, 13.11, 0.38, 0.26]], "hardest_pull_eV_per_Å": 6.29, "at_a_rise_of_Å": 1.33, "as_AlF₂_comes_clear": {"angle_from_the_normal_deg": 36, "kinetic_energy_of_its_sideways_motion_eV": 1.31, "kinetic_energy_of_its_rotation_and_vibration_eV": 1.36, "kinetic_energy_of_the_slab_eV": 2.66, "largest_move_of_an_atom_of_the_slab_Å": 0.88}}, "tests_of_the_method": {"The frozen removal energy in r²SCAN on a shifted 2×2 mesh": {"eV": 13.43, "difference_eV": 0.0, "difference_%": 0.0}}, "structure": {"about": "In Å, with atoms counted from 0.", "cell": [[10.363, 0.0, 0.0], [-0.074, 10.699, 0.0], [0.0, 0.0, 25.4]], "symbols": ["Al", "Al", "O", "O", "O", "Al", "O", "Al", "O", "O", "O", "Al", "O", "O", "O", "Al", "O", "Al", "Al", "Al", "Al", "O", "O", "O", "O", "Al", "O", "O", "O", "Al", "O", "Al", "O", "Al", "Al", "O", "O", "O", "O", "Al", "O", "O", "Al", "O", "H", "H", "O", "H", "H", "O", "H", "H", "Al", "Al", "O", "O", "O", "O", "O", "Al", "O", "Al", "Al", "O", "O", "Al", "O", "Al", "O", "Al", "Al", "O", "Al", "O", "Al", "O", "O", "Al", "Al", "O", "Al", "O", "O", "O", "Al", "O", "Al", "Al", "O", "O", "Al", "Al", "O", "O", "O", "F", "F", "F", "F", "F", "F", "F", "F"], "positions": [[1.776, 5.05, 4.104], [1.059, 2.227, 4.485], [7.309, 9.059, 3.923], [9.895, 2.857, 3.856], [2.843, 6.349, 4.106], [8.641, 10.293, 4.097], [2.407, 3.369, 4.13], [9.449, 4.684, 4.081], [7.394, 1.112, 4.008], [9.609, 8.793, 4.656], [0.419, 4.942, 5.326], [3.141, 7.388, 5.432], [5.21, 2.731, 4.013], [3.776, 9.044, 5.201], [1.708, 0.529, 4.281], [8.071, 7.672, 4.858], [9.387, 0.712, 5.424], [8.473, 2.212, 4.85], [3.864, 3.176, 5.336], [5.698, 9.097, 4.78], [2.936, 10.63, 5.5], [1.593, 7.613, 6.329], [4.031, 1.361, 5.509], [7.882, 4.029, 4.639], [8.667, 6.339, 3.703], [10.305, 8.272, 6.16], [9.011, 7.104, 6.36], [6.329, 7.542, 5.528], [4.096, 6.629, 6.674], [0.954, 4.024, 6.782], [0.801, 2.328, 6.245], [0.226, 0.58, 6.739], [2.728, 4.054, 6.619], [5.694, 1.061, 4.626], [6.879, 4.149, 6.114], [1.936, 10.629, 6.955], [9.971, 9.604, 7.252], [5.972, 10.427, 5.972], [5.134, 4.168, 6.174], [5.875, 6.843, 7.183], [7.274, 5.504, 7.122], [7.605, 2.534, 6.503], [4.009, 4.947, 7.604], [0.467, 5.129, 2.828], [0.559, 4.656, 2.0], [9.216, 6.821, 3.071], [5.081, 10.394, 3.52], [5.632, 10.403, 2.731], [5.85, 3.325, 3.611], [9.748, 10.666, 2.761], [9.607, 0.713, 2.198], [1.074, 0.032, 3.696], [8.891, 5.938, 7.686], [1.949, 7.225, 8.035], [10.119, 4.625, 7.927], [5.207, 5.763, 8.671], [2.472, 5.643, 8.563], [9.887, 1.321, 8.223], [0.261, 7.442, 8.69], [5.952, 10.183, 7.724], [2.327, 1.406, 9.437], [9.736, 4.351, 9.748], [2.55, 10.398, 8.685], [8.641, 5.891, 9.496], [2.71, 8.535, 8.901], [10.032, 9.144, 8.902], [6.325, 8.404, 8.232], [8.185, 1.786, 8.0], [0.599, 5.505, 10.536], [5.814, 2.834, 11.829], [0.463, 1.204, 9.764], [4.432, 10.56, 8.654], [5.068, 5.817, 10.424], [0.86, 10.187, 9.584], [3.581, 2.547, 9.855], [3.339, 4.043, 10.67], [8.795, 8.553, 10.0], [7.004, 8.412, 9.936], [2.828, 8.298, 10.676], [7.217, 0.479, 8.469], [8.932, 2.544, 12.015], [3.487, 6.651, 10.887], [9.433, 1.133, 10.956], [6.472, 6.938, 10.762], [2.317, 5.364, 10.32], [6.113, 4.517, 11.19], [4.944, -0.034, 10.424], [7.846, 10.913, 11.475], [4.881, 1.727, 10.744], [6.495, 9.962, 10.719], [9.962, 7.014, 10.425], [7.644, 5.523, 11.054], [8.774, 4.119, 11.288], [7.282, 1.835, 12.006], [3.63, 9.714, 11.137], [8.88, 6.652, 11.841], [1.113, 7.953, 11.174], [9.795, 2.575, 13.418], [4.32, 3.224, 8.436], [5.055, 3.026, 13.286], [8.34, 9.924, 12.709], [8.274, 3.189, 9.05], [10.861, 3.005, 10.037]], "held_atoms": [0, 1, 2, 3, 4, 5, 6, 7, 8, 9, 10, 11, 12, 13, 14, 15, 16, 17, 18, 19, 20, 21, 22, 23, 24, 25, 26, 27, 28, 29, 30, 31, 32, 33, 34, 35, 36, 37, 38, 39, 40, 41, 42, 43, 44, 45, 46, 47, 48, 49, 50, 51], "kicked_atoms": [90, 95], "direction_of_the_kick": [0, 0, 1], "moves_of_over_0.2_Å_by_the_end_of_the_trial_at_21.05_eV": {"Al 53": [-0.32, -0.04, 0.21], "O 56": [0.03, 0.03, 0.23], "O 58": [-0.39, 0.12, 0.01], "Al 61": [0.14, 0.37, 0.57], "Al 65": [-0.22, 0.1, 0.13], "O 68": [0.08, 0.23, 0.64], "Al 69": [-0.07, -0.19, -0.07], "O 71": [-0.1, -0.2, 0.08], "Al 72": [-0.29, -0.29, 0.1], "O 75": [0.07, 0.08, 0.23], "O 76": [-0.46, 0.74, -0.11], "Al 77": [-0.21, -0.03, 0.01], "Al 78": [0.24, -0.01, 0.1], "O 79": [-0.25, 0.08, 0.03], "Al 80": [-0.18, -0.12, -0.06], "O 81": [-0.13, 0.01, 0.34], "O 83": [-0.1, -0.17, -0.1], "Al 84": [-0.01, 0.02, 0.28], "O 85": [-0.17, -0.28, -0.25], "Al 87": [0.15, -0.36, -0.26], "O 88": [-0.24, -0.06, 0.08], "O 89": [-0.27, -0.14, 0.16], "Al 90": [1.63, -0.37, 4.86], "Al 91": [-0.32, -0.36, -0.52], "O 93": [-0.09, -0.18, -0.22], "O 94": [-0.23, 0.13, 0.13], "F 95": [2.93, 0.42, 5.21], "F 96": [0.11, 0.32, 3.44], "F 97": [-0.18, 0.2, -0.1], "F 98": [-0.19, 0.05, 0.11], "F 101": [-0.52, -0.1, 0.14], "F 102": [-0.16, 0.1, 0.19]}}, "run_times": ["r²SCAN relaxation in VASP (103 atoms): 289 s on 32 vCPUs (Intel Xeon).", "single point in VASP (r²SCAN), 6 runs (100 to 103 atoms): 47 to 1,181 s each on 32 vCPUs (AMD EPYC).", "single points of a free atom or molecule in VASP, in several spin states (r²SCAN), 3 runs (2 to 3 atoms): 33 to 51 s each on 16 vCPUs (AMD EPYC).", "a leg of a r²SCAN trajectory in VASP, 12 runs (103 atoms): 129 to 5,145 s each on 32 vCPUs (AMD EPYC, Intel Xeon).", "single points in VASP (r²SCAN, r²SCAN+rVV10, PBEsol, RPBE), 2 runs (101 to 103 atoms): 62 to 209 s each on 32 vCPUs (AMD EPYC, Intel Xeon).", "single points of a free atom or molecule in VASP, in several spin states (r²SCAN, r²SCAN+rVV10, PBEsol, RPBE) (2 atoms): 74 s on 16 vCPUs (Intel Xeon).", "r²SCAN single point in VASP, with Bader's charges by critic2 (103 atoms): 87 s on 32 vCPUs (AMD EPYC).", "single points in VASP (r²SCAN, HSE06), 2 runs (101 to 103 atoms): 308 to 824 s each on 32 vCPUs (AMD EPYC, Intel Xeon).", "single points of a free atom or molecule in VASP, in several spin states (r²SCAN, HSE06) (2 atoms): 50 s on 16 vCPUs (AMD EPYC)."]}